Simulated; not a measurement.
{"material": "amorphous Zn₄₀In₃₄Sn₂₆ oxide", "nominal_atomic_percent": {"In": 13.99, "O": 58.85, "Sn": 10.7, "Zn": 16.46}, "how_its_cells_were_made": "The learned potential PET-MAD-S 1.6 cooled 6 melts of about 100 atoms (starting temperature 3300 to 4000 K) at 73 to 88 K/ps, with its pressure corrected to DFT's, to 45% of their starting temperature, and then to 300 K in a few ps. VASP, in r²SCAN+rVV10 without spin, then relaxed each glass's atoms and volume at 0 K. Springs kept the hot anions from pairing. So fast a quench leaves more disorder than a real glass has, and the composition may really crystallise or unmix.", "cell": "Number 5 of 6. One cell's values scatter about the glass's.", "atoms_in_the_cell": {"In": 14, "O": 60, "Sn": 11, "Zn": 17}, "structure": {"method": "A learned potential's quench, last relaxed in r²SCAN+rVV10 by our DFT code.", "cubic_cell_side_angstrom": 10.846, "positions_angstrom": {"In": [[5.89, 2.79, 5.0], [6.06, 8.58, 2.53], [7.69, 8.5, 7.91], [3.19, 6.98, 1.1], [3.53, 1.99, 9.92], [6.37, 5.7, 6.89], [6.48, 2.62, 8.3], [3.47, 5.41, 4.11], [5.76, 4.08, 0.32], [10.22, 10.21, 9.29], [0.33, 8.57, 6.66], [0.64, 1.51, 1.34], [0.44, 6.24, 3.66], [6.46, 10.42, 10.25]], "O": [[10.77, 3.23, 6.88], [4.87, 6.76, 2.52], [5.37, 6.06, 5.02], [10.2, 6.87, 5.48], [10.11, 3.69, 9.85], [6.49, 9.9, 6.46], [4.79, 3.59, 9.36], [4.35, 1.5, 5.86], [9.87, 8.16, 8.22], [10.1, 7.9, 2.9], [2.61, 4.01, 5.3], [1.81, 7.76, 8.14], [7.75, 6.77, 3.26], [4.68, 5.94, 10.74], [5.69, 8.78, 9.1], [2.31, 0.63, 0.13], [0.15, 10.76, 2.57], [7.25, 1.22, 0.45], [7.17, 8.03, 0.85], [7.54, 4.06, 4.27], [2.35, 2.15, 8.1], [4.44, 7.22, 7.23], [1.51, 3.05, 2.35], [7.48, 3.83, 9.97], [4.67, 2.42, 1.02], [1.18, 9.34, 4.96], [8.39, 1.75, 8.61], [3.41, 8.7, 10.6], [3.4, 10.1, 7.4], [0.32, 10.54, 7.51], [10.73, 5.58, 8.25], [1.7, 6.17, 10.64], [7.41, 7.46, 6.09], [4.61, 9.15, 4.22], [2.15, 5.74, 2.49], [5.45, 3.83, 6.81], [2.2, 6.87, 5.0], [7.54, 9.44, 3.72], [1.99, 3.55, 10.37], [1.41, 1.26, 5.21], [8.18, 9.9, 9.3], [7.23, 4.65, 1.7], [2.36, 8.69, 2.2], [0.29, 8.87, 10.67], [8.24, 4.56, 7.24], [7.21, 1.73, 6.32], [5.32, 10.2, 1.27], [10.38, 0.98, 10.54], [3.29, 0.64, 2.8], [6.23, 1.03, 3.8], [9.28, 1.3, 4.79], [9.37, 9.63, 5.52], [10.17, 5.34, 1.96], [9.45, 2.51, 1.67], [2.52, 4.83, 7.92], [10.4, 4.33, 4.4], [9.43, 6.51, 10.46], [4.82, 3.87, 3.39], [7.17, 6.48, 8.75], [5.29, 0.92, 9.02]], "Sn": [[3.71, 8.58, 8.59], [8.8, 5.17, 9.12], [6.28, 5.42, 3.31], [0.0, 0.06, 4.55], [0.31, 7.17, 9.57], [3.29, 10.2, 1.24], [7.61, 0.12, 5.08], [8.81, 2.23, 10.53], [0.92, 3.68, 8.59], [9.03, 3.97, 2.89], [8.73, 7.96, 4.52]], "Zn": [[3.37, 2.62, 2.48], [0.97, 3.09, 5.0], [9.11, 2.24, 6.83], [0.3, 9.04, 1.73], [5.44, 8.22, 5.72], [9.9, 5.04, 6.27], [2.62, 6.35, 6.82], [3.49, 3.24, 6.82], [4.25, 0.26, 4.4], [6.17, 7.2, 10.3], [2.74, 8.6, 4.18], [8.79, 6.94, 1.42], [1.08, 4.6, 1.07], [3.34, 5.03, 9.63], [5.08, 0.22, 7.18], [6.02, 1.23, 1.92], [1.95, 0.59, 7.01]]}}, "density": {"method": "The volume that VASP's r²SCAN+rVV10 gave after the learned potential's quench.", "known_error": "It was 4% from the measured density (root mean square) in 45 oxide glasses and dense films.", "g_per_cm3": 6.49}, "thermal_conductivity": {"method": "Calculated by the harmonic theory of Allen and Feldman, in r²SCAN+rVV10 without spin, by our plane-wave PAW DFT code. That relaxed the cell's atoms again at its volume, to 0.003 eV/Å, and found its force constants by perturbation theory, at 500 eV and Γ. They were interpolated to 4×4×4 wavevectors, with the long-ranged forces of the Born charges. A mode's diffusivity sums its couplings to the others by the heat flux, and we gave that sum's delta function a Gaussian's standard deviation of 0.97 meV, which is four spacings of the lower half of the modes. The modes have Bose–Einstein statistics, and the structure is frozen at every temperature. Anharmonicity, the long free paths of sound waves, any electrons' heat and a film's interfaces are left out.", "known_error": "It usually reads low, and it failed its check on films. For about 55 bulk oxide glasses at room temperature, it gave a median 0.8 of the measured value, and 0.65 to 1.1 for eight in ten. About a quarter of those were measured as diffusivities, which we multiplied by our own heat capacities. For 19 oxide and nitride films the median was 0.8 too, but that range was 0.5 to 1.6, and it predicted the changes between one laboratory's films no better than assuming none. In–Zn and In–Ga–Zn oxides read 0.45 to 0.75, and no oxide of Hf or Zr could be checked. Other temperatures are nearly unchecked, and the cold values can be much lower still, as Si₃N₄'s was at 100 K.", "at_300_k_w_per_m_k": 0.823, "along_x_y_and_z_at_300_k_w_per_m_k": [0.807, 0.829, 0.833], "by_temperature_w_per_m_k": {"100 K": 0.467, "150 K": 0.611, "200 K": 0.71, "250 K": 0.777, "300 K": 0.823, "400 K": 0.878, "500 K": 0.907, "600 K": 0.925}}, "dielectric_response": {"method": "Perturbation theory in r²SCAN+rVV10 by our DFT code, on a shifted 2×2×2 mesh, with the ions' part from the harmonic modes at Γ. One soft mode can dominate that part in a cell.", "known_error": "These weren't themselves checked against measurements. In 356 oxide cells both constants were a median 2% above those of a method in VASP, whose static constant erred by about 25% against measured oxides. That one was 1.6 to 1.8 times too high for five of nine films with much La or Zr, and only 0.4 to 0.6 of the four highest measured constants, those of Nb₂O₅, SrTa₂O₆, LaLuO₃ and a bismuth borate.", "electronic_dielectric_constant": 4.4, "static_dielectric_constant": 15.0, "mean_born_charges_e": {"In": 3.27, "O": -2.11, "Sn": 3.94, "Zn": 2.2}}, "run_times": ["r²SCAN+rVV10 relaxation, perturbation theory with a field and Allen–Feldman sums in our DFT code (102 atoms): 701 s on 16 vCPUs (AMD EPYC)."]}